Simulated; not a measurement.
{"fragment": "Ir(hfac)(CO)", "formula": "IrC6HO3F6", "abbreviations": {"hfac": "hexafluoroacetylacetonate, C5HO2F6"}, "face": "Ir(100)", "about": "Part of a network of reactions for the thermal atomic layer deposition of Ir on itself. The slab was cut from the crystal at rev-vdW-DF2's lattice (a = 3.859 Å), and is 7.7 Å thick, with its lowest 60% of atoms held. In rev-vdW-DF2 its surface energy is 22% above that of the lowest face that was tried, (111). In rev-vdW-DF2's tests of this slab with Cl, CO and an adatom, a finer k-mesh than the energies' moved an energy of adsorption by up to 0.009 eV (0.5%), a wider cell (where the site was the same) by 0.02 eV (0.9%), and more held layers by 0.06 eV (3.3%), where the percentages are of those energies' mean size. This face is as it was cut. A real clean Ir(100) takes on a denser, nearly hexagonal top layer, which many adsorbates undo, and which wasn't calculated.", "method": "Plane-wave PAW DFT. rev-vdW-DF2 made the structures and vibrations, from starts that learned potentials proposed, and r²SCAN+rVV10, optB88-vdW and RPBE are single points on those structures. optB88-vdW is close kin to rev-vdW-DF2, so their agreement shows little, and RPBE has no dispersion, so it binds large fragments too weakly. A star marks what is adsorbed. Each fragment is alone in its cell on a clean face, where a film that grows is crowded and rough. Energies are electronic, with no zero-point energy unless they say so. The slab is Ir125, with its lowest 75 atoms held, in a cell of 1.86 nm² by 25 Å, with a dipole correction. Its k-mesh is 2×2 shifted for structures and 3×3 shifted for energies, which are extrapolated from a Gaussian smearing of 0.2 eV. Each energy had a search for lower electronic states. rev-vdW-DF2's also tested for a magnet, and the other methods have spin only where it found one. Free molecules and solids were relaxed in rev-vdW-DF2 too, in cells and meshes of their own, and each method has one cutoff for them and the slab. Atoms count as bonded within 1.22 times the sum of their covalent radii plus 0.1 Å, and hollows of different stacking aren't told apart. Wavenumbers are with the slab held still, so by the reduced mass the stretch of a bond to one of its atoms is too low, by up to about half where that atom is much the lighter.", "search": "The learned potential PET-MAD relaxed 112 starts, which were made by docking it at random sites. It then tried 96 changes to the lowest. Another learned potential relaxed 144 more starts. DFT relaxed 4 of the proposed structures.", "known_errors": ["Against 9 binding energies of H, O and small molecules on Ru, Rh and Ir, derived from measurements, the mean absolute error was 0.33 eV (29% of the mean size) in rev-vdW-DF2, 0.49 (43%) in r²SCAN+rVV10, 0.33 (29%) in optB88-vdW and 0.29 (25%) in RPBE. In rev-vdW-DF2, all of them were too strong. RPBE's error is mostly that of NH₃ and two alkanes, which it binds too weakly or not at all. In rev-vdW-DF2, 7 differences between them of over 0.2 eV (0.61 on average) were 25% off, and 100% had the right sign. So rev-vdW-DF2 missed our pass mark (0.2 eV and 25%, with differences under 50% off and 85% right in sign). Trends between faces are barely tested. No measured case had a halogen, a precursor or a large ligand, or was on Mo or a compound.", "In all 26 whole reactions that were checked against tabulated enthalpies (of metal halides, carbonyls and RuO₄), all four methods put the way from the gaseous precursor to the film too far uphill, by a mean 1.6 to 1.9 eV a molecule (47% to 57% of the mean size). Their spread doesn't show this error, and how it's shared among the steps is unknown.", "A random 75 early fragments were searched again, about three times as hard and from another seed. In rev-vdW-DF2 that found a state over 0.1 eV lower (3% of a mean formation energy) in 6 of them, by at most 0.8 eV. The larger ones among them had had about 50 to 65 starts on PET-MAD, where later ones have 112."], "first_starts_that_became_something_else_on_PET-MAD": {"Ir(CF3C(O)CC(CF3)O)(CO)* + H*": 7, "IrH(CF3C(O)CC(CF3)O)(CO)*": 5, "Ir(CO)* + hfac*": 4, "Ir(hfac)* + CO*": 4, "others": 9}, "formation_energy_eV": {"reaction": "Ir(solid) + 6 CH4(g) + 3 H2O(g) + 6 HF(g) → Ir(hfac)(CO)* + 17.5 H2(g)", "rev-vdW-DF2": 9.32, "r²SCAN+rVV10": 9.7, "optB88-vdW": 8.91, "RPBE": 12.98, "range": "4.07 eV, 40% of their mean size (0.79 eV without RPBE)", "signs": "agree"}, "in_rev-vdW-DF2": {"bonded": "Ir to 4 Ir; O to 1 Ir (×2); C to 1 Ir (×2); C to 2 Ir", "bonds_to_the_slab_Å": {"Ir1–Ir(s)": [2.59, 2.6, 2.63, 2.68], "O4–Ir(s)": [2.06], "C5–Ir(s)": [2.13], "C6–Ir(s)": [2.35, 2.4], "C8–Ir(s)": [2.13], "O9–Ir(s)": [2.01]}, "own_bonds_Å": {"Ir1–C2": 1.85, "C2–O3": 1.16, "O4–C5": 1.38, "C5–C6": 1.48, "C6–C8": 1.49, "C8–O9": 1.35, "C8–C10": 1.54, "C10–F11": 1.35, "C10–F12": 1.35, "C10–F13": 1.35, "C5–C14": 1.53, "C14–F15": 1.35, "C14–F16": 1.36, "C14–F17": 1.35}, "bader_charge_e": -0.94, "bader_charges_e": {"Ir1": 0.29, "C2": 0.94, "O3": -1.08, "O4": -0.95, "C5": 0.49, "C6": -0.13, "C8": 0.55, "O9": -0.93, "C10": 1.77, "F11": -0.61, "F12": -0.64, "F13": -0.63, "C14": 1.77, "F15": -0.64, "F16": -0.61, "F17": -0.64}, "work_function_eV": {"clean": 5.81, "with_it": 5.95}, "d_band_centre_of_the_bonded_atoms_when_clean_eV": -2.03, "largest_move_of_a_slab_atom_Å": 0.13, "wavenumbers_cm-1": "35 51 57 59 62 65 70 75 93 103 115 135 168 200 222 228 257 307 325 373 393 400 417 456 470 479 504 509 516 550 571 602 666 691 743 770 785 908 973 982 1067 1085 1096 1104 1141 1155 1185 1200 1332 1986 3085", "poses_and_their_eV_above_it_on_the_structures_mesh": [["Ir to 4 Ir; O to 1 Ir (×2); C to 1 Ir (×2); C to 2 Ir", 0.0], ["Ir to 4 Ir; O to 2 Ir; C to 1 Ir (×2)", 0.28], ["Ir to 4 Ir; O to 1 Ir; C to 1 Ir (×2)", 0.33], ["Ir to 4 Ir; O to 1 Ir; C to 1 Ir (×3)", 0.34]], "structure_Å": "Ir1 0.00 0.00 1.80; C2 -0.80 -1.04 3.11; O3 -1.32 -1.72 3.89; O4 1.84 1.48 2.05; C5 3.22 1.48 2.08; C6 3.92 2.78 2.01; H7 4.91 2.78 2.46; C8 3.24 4.10 2.04; O9 1.89 4.18 1.99; C10 3.78 5.04 3.14; F11 3.33 4.63 4.35; F12 5.13 5.04 3.19; F13 3.37 6.31 2.96; C14 3.74 0.54 3.17; F15 3.30 -0.73 3.00; F16 3.30 0.97 4.38; F17 5.09 0.51 3.21; Ir(s) -1.42 1.44 0.05; Ir(s) -1.42 -1.30 0.05; Ir(s) 1.32 1.46 0.05; Ir(s) 1.34 -1.33 0.03; Ir(s) 4.07 1.39 0.12; Ir(s) 4.09 4.23 0.10; Ir(s) 1.31 4.21 0.06"}, "notes_on_the_results": {"doubts": ["It is 0.28 eV higher in rev-vdW-DF2 in the lowest pose found with no bond past the usual limit."]}, "run_times": ["a search for a fragment's poses with the learned potential PET-MAD (142 atoms): 1,454 s on 16 vCPUs (Intel Xeon).", "relaxations with a learned potential, and not DFT (142 atoms): 53 s on one shared H100.", "rev-vdW-DF2 relaxation of a slab, 5 runs (125 to 142 atoms): 186 to 1,123 s each on 16 vCPUs (AMD EPYC, Intel Xeon).", "a run of the DFT code that needed more memory, 2 runs (125 to 142 atoms): 411 to 450 s each on 16 vCPUs (Intel Xeon).", "rev-vdW-DF2 single point on a slab, with a search for lower electronic states, 2 runs (125 to 142 atoms): 519 to 863 s each on 32 vCPUs (AMD EPYC, Intel Xeon).", "r²SCAN+rVV10 single point on a slab, with a search for lower electronic states, 2 runs (125 to 142 atoms): 405 to 708 s each on 16 vCPUs (AMD EPYC).", "optB88-vdW single point on a slab, with a search for lower electronic states, 2 runs (125 to 142 atoms): 155 to 238 s each on 16 vCPUs (AMD EPYC).", "RPBE single point on a slab, with a search for lower electronic states, 2 runs (125 to 142 atoms): 231 to 244 s each on 16 vCPUs (AMD EPYC, Intel Xeon).", "rev-vdW-DF2 single point on a slab, with a search for lower electronic states (125 atoms): 291 s on 16 vCPUs (Intel Xeon).", "rev-vdW-DF2 force constants of an adsorbate by finite differences in the DFT code, 3 runs (142 atoms): 1,586 to 2,623 s each on 16 vCPUs (AMD EPYC, Intel Xeon)."]}